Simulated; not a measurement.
{"material": "amorphous Si₇₂Ca₁₇Y₁₁ oxynitride with 20% N", "nominal_atomic_percent": {"Ca": 6.5, "N": 12.35, "O": 49.39, "Si": 27.55, "Y": 4.21}, "how_its_cells_were_made": "The learned potential PET-MAD-S 1.6 cooled 6 melts of about 99 atoms (starting temperature 3800 to 4300 K) at 83 to 95 K/ps, with its pressure corrected to DFT's, to 45% of their starting temperature, and then to 300 K in a few ps. VASP, in r²SCAN+rVV10 without spin, then relaxed each glass's atoms and volume at 0 K. Springs kept the hot anions from pairing. So fast a quench leaves more disorder than a real glass has, and the composition may really crystallise or unmix.", "cells": 6, "density": {"method": "The volume that VASP's r²SCAN+rVV10 gave after the learned potential's quench.", "known_error": "It was 4% from the measured density (root mean square) in 45 oxide glasses and dense films.", "g_per_cm3": 3.0}, "thermal_conductivity": {"method": "Calculated by the harmonic theory of Allen and Feldman, in r²SCAN+rVV10 without spin, by our plane-wave PAW DFT code. That relaxed each cell's atoms again at its volume, to 0.003 eV/Å, and found its force constants by perturbation theory, at 500 eV and Γ. They were interpolated to 4×4×4 wavevectors, with the long-ranged forces of the Born charges. A mode's diffusivity sums its couplings to the others by the heat flux, and we gave that sum's delta function a Gaussian's standard deviation of 1.4 to 1.5 meV, which is four spacings of the lower half of the modes. The modes have Bose–Einstein statistics, and the structure is frozen at every temperature. Anharmonicity, the long free paths of sound waves, any electrons' heat and a film's interfaces are left out.", "known_error": "It usually reads low, and it failed its check on films. For about 55 bulk oxide glasses at room temperature, it gave a median 0.8 of the measured value, and 0.65 to 1.1 for eight in ten. About a quarter of those were measured as diffusivities, which we multiplied by our own heat capacities. For 19 oxide and nitride films the median was 0.8 too, but that range was 0.5 to 1.6, and it predicted the changes between one laboratory's films no better than assuming none. In–Zn and In–Ga–Zn oxides read 0.45 to 0.75, and no oxide of Hf or Zr could be checked. Other temperatures are nearly unchecked, and the cold values can be much lower still, as Si₃N₄'s was at 100 K.", "numerical_tests": "In tests on three to fourteen oxide cells each, other k-points, a higher cutoff or HSE06 moved the value at 300 K by under 2%. Twice the atoms moved Al₂O₃'s by 2%, and SiO₂'s by −1 ± 8%. VASP's force constants, with our own sum, agreed within 3% in two cells.", "at_300_k_w_per_m_k": 0.842, "its_standard_error_over_the_cells": 0.03, "by_cell_at_300_k_w_per_m_k": {"1": 0.854, "2": 0.859, "3": 0.92, "4": 0.884, "5": 0.731, "6": 0.802}, "thermal_diffusivity_at_300_k_mm2_per_s": 0.423, "by_temperature_w_per_m_k": {"100 K": 0.412, "150 K": 0.578, "200 K": 0.694, "250 K": 0.779, "300 K": 0.842, "400 K": 0.928, "500 K": 0.981, "600 K": 1.02}}, "minimum_thermal_conductivity": {"method": "Cahill and Pohl's formula, for comparison, with the speeds of sound from Voigt's averages of VASP's r²SCAN+rVV10 elastic constants. For those a learned potential proposed how the ions follow a strain.", "known_error": "For about 75 oxides and nitrides, the value at 300 K was a median 1.0 times the measured one, and 0.7 to 1.6 for eight in ten. Such cells' Young's moduli average about a fifth under the measured ones, so the speeds are probably a tenth low.", "longitudinal_and_transverse_speeds_km_per_s": [6.43, 3.64], "at_300_k_w_per_m_k": 1.1, "at_high_temperature_w_per_m_k": 1.4}, "thermodynamics": {"method": "Our harmonic sums over the same r²SCAN+rVV10 modes of our DFT code, at constant volume.", "known_error": "They weren't checked against measurements. They leave out anharmonicity, expansion, the glass transition and the configurational entropy.", "heat_capacity_j_per_g_k": {"100 K": 0.239, "150 K": 0.377, "200 K": 0.491, "250 K": 0.585, "300 K": 0.662, "400 K": 0.776, "500 K": 0.851, "600 K": 0.901}, "vibrational_entropy_at_300_k_j_per_k_and_mole_of_atoms": 14.9, "zero_point_energy_mev_per_atom": 95.2}, "vibrations": {"method": "Our sums over the same harmonic r²SCAN+rVV10 modes and Allen–Feldman diffusivities of our DFT code, with the cells pooled. A participation ratio is 1 where all atoms share a mode's energy equally.", "known_error": "They weren't checked against measurements. In four cells of various glasses, VASP's wavenumbers agreed within about 5 cm⁻¹ (root mean square). So small a cell describes the lowest band poorly, and overstates a localised mode's participation ratio.", "columns": ["per cent of the modes", "their mean diffusivity in mm²/s", "per cent of the conductivity at 300 K", "their mean participation ratio at Γ", "per cent of the infrared intensity at Γ, by the Born charges of every cell"], "by_wavenumber_per_cm": {"0 to 100": [5.2, 0.85, 16.4, 0.26, 0.5], "100 to 200": [13.9, 0.573, 28.6, 0.34, 2.8], "200 to 300": [13.8, 0.44, 20.3, 0.43, 3.7], "300 to 400": [12.8, 0.369, 14.1, 0.46, 5.2], "400 to 500": [11.9, 0.323, 10.0, 0.43, 9.7], "500 to 600": [7.5, 0.244, 4.1, 0.35, 6.0], "600 to 700": [5.2, 0.199, 1.8, 0.28, 3.4], "700 to 800": [5.9, 0.173, 1.4, 0.23, 7.0], "800 to 900": [5.2, 0.12, 0.7, 0.14, 14.3], "900 to 1000": [7.9, 0.176, 1.1, 0.18, 24.9], "1000 to 1100": [7.0, 0.229, 1.0, 0.18, 15.2], "1100 to 1200": [3.2, 0.23, 0.4, 0.09, 6.2], "1200 to 1300": [0.5, 0.119, 0.0, 0.04, 1.0]}}, "dielectric_response": {"method": "Perturbation theory in r²SCAN+rVV10 by our DFT code, on a shifted 2×2×2 mesh, with the ions' part from the harmonic modes at Γ. One soft mode can dominate that part in a cell, so these are medians over every cell.", "known_error": "These weren't themselves checked against measurements. In 356 oxide cells both constants were a median 2% above those of a method in VASP, whose static constant erred by about 25% against measured oxides. That one was 1.6 to 1.8 times too high for five of nine films with much La or Zr, and only 0.4 to 0.6 of the four highest measured constants, those of Nb₂O₅, SrTa₂O₆, LaLuO₃ and a bismuth borate.", "electronic_dielectric_constant": 2.91, "static_dielectric_constant": 8.16, "mean_born_charges_e": {"Ca": 2.42, "N": -2.16, "O": -1.85, "Si": 3.16, "Y": 3.56}}, "run_times": ["r²SCAN+rVV10 relaxation, perturbation theory with a field and Allen–Feldman sums in our DFT code, 6 runs (97 to 102 atoms): 411 to 487 s each on 16 vCPUs (AMD EPYC)."]}